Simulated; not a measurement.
{"formula": "TmOs2", "space_group": "P6_3/mmc", "property": "orbital make-up of the electronic states", "method": {"name": "r²SCAN, with Löwdin's projections of the states", "program": "our DFT code", "known_error": "In our tests on 61 crystals, our DFT code and VASP agreed within 0.05 eV on a centre and 1 point on a share nine times in ten, but another choice of orbitals often changes a share by 10 to 60% of itself, and typically moves a centre by 0.1 eV, or by 0.3 for an early metal's d and 0.7 for a metal's p."}, "notes": ["Our DFT code projects the states on free atoms' orbitals, made orthogonal by Löwdin's method, and our own script averages over energy, so counts and shares are approximate.", "A shell's centre is the mean energy of the middle 80% of its filled states, over all its element's atoms, and its marks are the means around their 10% and 90% points. Its count includes its share of the bonds, so a formally empty shell has one too.", "Energies are from the Fermi level, and states are counted down to −12 eV, or −17 for Tm 5d. A shell may have gaps between its marks, so its centre is a mean and needn't be a level. Weight in a distant band can pull a mark far out, and the centre too.", "Densities of states are of both spins, and are converged to about 5%, except beside narrow peaks and in dips. Those at the Fermi level are averaged over about 0.1 eV, so beside a steep edge they take in its tail.", "The rest of the states lies in shells that aren't named, such as most elements' outer s, or in no orbital, as between the atoms. Most metals' empty p shells aren't projected on, so their neighbours' counts and shares take in part of that weight.", "The d shell of Tm is wide enough to take in part of the neighbours' states, so its weight in the filled states and at the Fermi level can be too high.", "These states are calculated without spin–orbit coupling, which would split Os 5d.", "The remaining notes are on the crystal's structure and ground state.", "Tm is calculated as trivalent, with its 4f electrons held in the core, so their moment and levels are left out. Its PAW file is pslibrary's, regenerated with an added f projector that was set by agreement with VASP.", "The ground state's values with spin–orbit coupling are our DFT code's without it, plus the changes that VASP finds in r²SCAN, since our DFT code can't add it with our PAW files that hold 4f electrons in the core."], "structure": {"cell": {"a": 5.255, "c": 8.746}, "sites": [["Tm", "4f", "1/3", "2/3", 0.0659], ["Os", "2a", 0, 0, 0], ["Os", "6h", 0.8276, 0.6552, 0.25]], "relaxed_in": "r²SCAN", "starting_structure": "a calculated one from the Materials Project"}, "values": {"filled_shells": {"Tm 5d": {"electrons_per_atom": 2.2, "centre_eV": -2.8, "lower_mark_eV": -5.5, "upper_mark_eV": -0.6}, "Os 5d": {"electrons_per_atom": 6.9, "centre_eV": -3.13, "lower_mark_eV": -5.4, "upper_mark_eV": -0.7}}, "states_at_the_fermi_level_per_eV_per_atom": 0.99, "mean_states_per_eV_per_atom_in_ranges_from_the_fermi_level": {"−1.5 to 0 eV": 0.8, "−0.3 to 0 eV": 0.89, "0 to 0.3 eV": 0.85, "0 to 1.5 eV": 0.73}, "shares_at_the_fermi_level_percent": {"Os 5d": 79, "Tm 5d": 14, "the rest": 7}, "states_at_the_fermi_level_per_eV_per_atom_of_its_element": {"Tm 5d": 0.41, "Os 5d": 1.17}}, "ground_state": {"method": "r²SCAN", "program": "our DFT code", "energy_above_hull_meV_per_atom": 0, "magnetic_order_without_4f_moments": "none"}, "notes_on_the_results": {"notes": ["Within 1.5 eV of the Fermi level the density of states, per eV and atom and averaged over about 0.1 eV, is highest (1.56) at the upper end of that range. Within 1.5 eV of the Fermi level it is lowest (0.30) at +0.95 eV."]}, "run_times": {"this_property": ["Our DFT code, r²SCAN single point with density of states (12 atoms, 256 k-points, 1,800-point k-mesh for the density of states): 18 s on 16 vCPUs (AMD EPYC)."]}}